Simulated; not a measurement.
{"title": "MeOH replacing F on (*Ge)₂(*GeF)GeF, on Ge(100)-(2×1), with one F on each dimer atom", "sort": "exchange of an end group", "process": "chemical etching, by neutral molecules or atoms in a vacuum, with no ions, light or solvent", "equation": "(*Ge)₂(*GeF)GeF + MeOH(g) → (*Ge)₂(*GeF)Ge(OCH₃) + HF(g)", "notation": "A star marks an atom that is bound to the rest of the solid, a dot a dangling bond, and (g) one molecule or atom in the gas.", "surface": "Ge(100)-(2×1), with one F on each dimer atom. It was made from the H-ended face, with F in place of each H.", "molecules": ["MeOH, methanol"], "series": [{"series": "A molecule breaks one of a surface atom's bonds (the proton's relay: none; the surface: Ge(100)-(2×1), with one F on each dimer atom; the site: 1; the bond: to F; the atom's end groups: F; the atom's bonds to the solid: 3)", "what_changes": "the etchant", "here": "MeOH"}, {"series": "A molecule breaks one of a surface atom's bonds (the etchant: MeOH; the proton's relay: none; the atom's end groups: F; the atom's bonds to the solid: 3; the kind of bond: an end group's)", "what_changes": "the surface and its site", "here": "Ge(100)-(2×1), with one F on each dimer atom; site 1; (*Ge)₂(*GeF)GeF; bond to F"}, {"series": "A molecule breaks one of a surface atom's bonds (the etchant: MeOH; the proton's relay: none; the surface: Ge(100)-(2×1), with one X on each dimer atom; the site: 1; the bond: to X; the atom's end groups: X; the atom's bonds to the solid: 3)", "what_changes": "the halogen X", "here": "F"}], "method": {"slab": "The slab was cut from the bulk crystal, with 7 atomic layers and an H-capped back. The lowest 2 layers and their H are held. For this record DFT relaxed all but the 32 held atoms of the slab's 80 (Ge₅₆H₁₆F₈), in a periodic cell of 11.31 by 11.31 Å at 90° (1.28 nm²) that is 27.5 Å high. The cell's sides and the held atoms' places were set beforehand, with our DFT code, another plane-wave PAW code.", "dft": "Plane-wave PAW DFT in VASP 6.6.1, with a cutoff of 500 eV, a 2×2 mesh of k-points shifted from Γ by 0.5 and 0.5 of a step, Gaussian smearing of 0.01 eV and a dipole correction. Each gas is one molecule in a box, at the same cutoff. The PAW datasets are VASP's C_GW_new, F_GW_new, Ge_GW, Ge_d, H_GW and O_GW_new, whose projectors are applied in real space on slabs. Of an element's two, the one with the d shell as valence is for its atoms in the bonds that the search named, those that leave, those bound to N, O or F before the step, and a gas's. Structures were converged on r²SCAN+rVV10's own forces, to 0.045 eV/Å unless a doubt says otherwise, by our optimiser, in which a learned potential only chooses the next point. Each energy is then a single point from a fresh start, with its total moment held at a whole number. Where a closed shell on a slab had orbitals that polarise easily, or a narrow gap, a start with opposed moments was tried too, and a triplet if that won, if the gap was narrow or, in r²SCAN+rVV10, if one atom had filled and empty levels close together. A molecule with a small gap was tried at other total moments. Other methods began from r²SCAN+rVV10's moments, and on a slab kept an open shell's total. The lowest state is given, and that search can miss a lower one. The values in HSE06-D3(BJ), rev-vdW-DF2 and RPBE are such single points on r²SCAN+rVV10's structures, and not those methods' own minima or saddles. RPBE has no dispersion term, so can put a state that dispersion binds, as it does a large adsorbed molecule, far too high. Short launches in RPBE start each run, seed its spins, and print the charges of r²SCAN+rVV10's orbitals, which they then hold still. Their energies and forces, of which VASP can warn, aren't used. HSE06's exact exchange is on VASP's coarser grid (PRECFOCK = Fast), which by an estimate puts about 1% of such cases off by 0.02 to 0.05 eV, or over 10% of a small value.", "search": "Paths were searched with the potential PET-MAD (PET-MAD-S 1.6, learned from r²SCAN without spin), with D3(BJ) added. From 1 choice of reacting atoms it relaxed 112 poses with the bonds half made, tried to climb from 16 of them to saddles, and drove the bonds from 10 other starts, and found 23 paths, repeats included. 3 of the lowest paths were then tried in DFT. The record gives one that runs downhill from the gas if there is one, and otherwise the lowest, preferring those without side reactions. Each saddle has a negative curvature in DFT, and was followed down on both sides. A lower path, or another reaction altogether, may exist. Any barrier between the gas and the path's start wasn't searched for in DFT. Beside those counts, a second search from 40 new starts, with another learned potential, offered DFT one further path. The lowest product was also sought by a second search, from new starts.", "clusters": "A value “on a cluster” is the slab's in HSE06-D3(BJ), plus the named method's less HSE06-D3(BJ)'s on CH13FGe4O, which is cut from each structure around the reacting atoms, with H on its 9 cut bonds. A gas is its own cluster. Those runs are PySCF's, all-electron and scalar-relativistic (X2C), with density fitting and no counterpoise correction. The functionals are in x2c-TZVPPall with added diffuse functions, and the VV10 and rVV10 terms are evaluated on densities that were converged without them. CCSD(T) is on restricted Hartree–Fock orbitals in x2c-TZVPPall, with a frozen core, and without the empty natural orbitals that MP2 and HSE06 hardly fill. MP2 adds those orbitals and the step to x2c-QZVPPall with diffuse functions, without extrapolating. Whatever the cluster leaves out, such as most of a molecule's binding by dispersion, stays the hybrid's. As a test of the cut, the change from r²SCAN+rVV10 to HSE06-D3(BJ) in the barrier differs by 0.01 eV between cluster and slab, or 3% of that value. In six steps of deposition, ωB97M-V's values on a cluster lay a mean 0.07 eV (6%) from its values on the whole slab in our DFT code, mostly binding more, and 0.19 eV (25%) for one adsorption.", "zero_point_terms": "They are harmonic, from the vibrations of 11 atoms at and around the reacting bonds, with all the others held. DFT's are from central differences of 0.03 Å, which soften the turning of an X–H, so that a free H₂'s or HF's reads up to about 200i cm⁻¹. "}, "known_errors": ["Where 17 saddles from the same search were set against experiments, mostly for small molecules on silicon and metals, r²SCAN+rVV10's energy from the gas was off by 0.38 eV on average (70% of their mean size), and too low in 16. Against seven measured activation energies of eliminations from silanes, halodisilanes and germanes in the gas, r²SCAN+rVV10 with zero-point terms was off by 0.18 eV on average (8%), and missed our mark on the changes between like reactions (0.28 eV off, or about 100% of their mean size). On those molecules ωB97M-V (7%) and CCSD(T) (5%) met our marks. The highest step of one atom's removal didn't predict the measured activation energies of eight whole etches of Si and SiO₂, and missed our mark. Three of those, all by halogens or their atoms, had a stage for which no path to a stable product was found, and the other five were off by 0.8 eV on average (about 80%). These checks, and any counts of repeated searches, are from calculations in our DFT code, another code. The quickest 26 of 28 steps that were searched afresh in both codes had the same sort of outcome, though in one a search found only a part of the path. Their r²SCAN+rVV10 barriers and other energies differed by a mean 0.018 eV (under 2%), and by at most 0.05 eV but for two reaction energies (0.13 and 0.28 eV), whose searches probably found different products. The other 2 weren't compared.", "In a random 44 steps with a whole barrier, a harder search from another seed moved that by a mean 0.04 eV (3%), and lowered no highest saddle by over 0.05 eV, but in two it found only a barrier 0.3 or 0.5 eV (5 or 48%) higher. Of eight with a partial or stray path, it lowered one by 1.05 eV (75% of those barriers' mean). Of 11 with no barrier, it gave a saddle in one. ", "Energies are electronic ones, extrapolated to no smearing, with no zero-point, thermal or entropy terms and no spin–orbit coupling. They hold for this slab and coverage, and the slab's size wasn't varied for this case."], "reacting_bonds": {"mechanism_searched": "The reacting Ge atom gains OCH₃, and the F atom from which it parts gains H.", "site_and_mechanism": "directly", "bonds_to_form": ["Ge49–O82", "F73–H86"], "bonds_to_break": ["O82–H86", "Ge49–F73"]}, "outcome": "One saddle was found on the path. The step's largest rise is from the adsorbed complex to the products apart.", "values": [{"quantity": "barrier", "definition": "The energy of the saddle less that of the adsorbed complex. The path itself starts 0.31 eV above the latter, and no barrier between those two was calculated.", "eV": {"r²SCAN+rVV10": 0.43, "CCSD(T) on a cluster": 0.54, "HSE06-D3(BJ)": 0.46, "rev-vdW-DF2": 0.3, "RPBE": 0.47, "ωB97M-V on a cluster": 0.48}, "agreement": "The slab's 3 methods with dispersion span 0.16 eV, or 37% of r²SCAN+rVV10's value.", "zero_point_term_to_add_eV": {"r²SCAN+rVV10": -0.03}}, {"quantity": "saddle's energy from the gas", "definition": "The energy of the saddle less that of the reactants apart. It's negative where the saddle lies below the gas's level.", "eV": {"r²SCAN+rVV10": -0.37, "CCSD(T) on a cluster": -0.12, "HSE06-D3(BJ)": -0.19, "rev-vdW-DF2": -0.39, "RPBE": 0.36, "ωB97M-V on a cluster": -0.21}, "agreement": "The slab's 3 methods with dispersion agree on the sign, and span 0.20 eV, or 54% of r²SCAN+rVV10's value. RPBE, without dispersion, has the opposite sign to r²SCAN+rVV10.", "zero_point_term_to_add_eV": {"r²SCAN+rVV10": 0.03}}, {"quantity": "reverse barrier", "definition": "The energy of the saddle less that of the path's end.", "eV": {"r²SCAN+rVV10": 0.35, "CCSD(T) on a cluster": 0.5, "HSE06-D3(BJ)": 0.42, "rev-vdW-DF2": 0.27, "RPBE": 0.31, "ωB97M-V on a cluster": 0.39}, "agreement": "The slab's 3 methods with dispersion span 0.15 eV, or 43% of r²SCAN+rVV10's value.", "zero_point_term_to_add_eV": {"r²SCAN+rVV10": 0.01}}, {"quantity": "largest rise", "definition": "Each method's own largest rise from one state to a later one, between the reactants and the products, among the states that it calculated. In r²SCAN+rVV10 it's from the adsorbed complex to the products apart.", "eV": {"r²SCAN+rVV10": 0.78, "CCSD(T) on a cluster": 0.56, "HSE06-D3(BJ)": 0.6, "rev-vdW-DF2": 0.64, "RPBE": 0.47, "ωB97M-V on a cluster": 0.68}, "agreement": "The slab's 3 methods with dispersion span 0.18 eV, or 23% of r²SCAN+rVV10's value.", "zero_point_term_to_add_eV": {"r²SCAN+rVV10": -0.12}}, {"quantity": "adsorption energy", "definition": "The energy of the adsorbed complex less that of the reactants apart. It's negative where the gas binds, before it reacts. Only places near the reacting sites were searched.", "eV": {"r²SCAN+rVV10": -0.8, "CCSD(T) on a cluster": -0.67, "HSE06-D3(BJ)": -0.64, "rev-vdW-DF2": -0.69, "RPBE": -0.1, "ωB97M-V on a cluster": -0.69}, "agreement": "The slab's 3 methods with dispersion agree on the sign, and span 0.16 eV, or 20% of r²SCAN+rVV10's value. RPBE, without dispersion, has the same sign as r²SCAN+rVV10.", "zero_point_term_to_add_eV": {"r²SCAN+rVV10": 0.06}}, {"quantity": "reaction energy", "definition": "The energy of the products apart less that of the reactants apart. It's negative where the step releases energy. The surface after was relaxed from this path's end, and may not be in its lowest form.", "eV": {"r²SCAN+rVV10": -0.02, "CCSD(T) on a cluster": -0.11, "HSE06-D3(BJ)": -0.04, "rev-vdW-DF2": -0.05, "RPBE": 0.17, "ωB97M-V on a cluster": -0.02}, "agreement": "The slab's 3 methods with dispersion agree on the sign, and span 0.03 eV.", "zero_point_term_to_add_eV": {"r²SCAN+rVV10": -0.07}}, {"quantity": "reaction energy before anything leaves", "definition": "The energy of the path's end less that of the reactants apart.", "eV": {"r²SCAN+rVV10": -0.72, "CCSD(T) on a cluster": -0.63, "HSE06-D3(BJ)": -0.61, "rev-vdW-DF2": -0.66, "RPBE": 0.05, "ωB97M-V on a cluster": -0.6}, "agreement": "The slab's 3 methods with dispersion agree on the sign, and span 0.11 eV, or 15% of r²SCAN+rVV10's value. RPBE, without dispersion, has the opposite sign to r²SCAN+rVV10.", "zero_point_term_to_add_eV": {"r²SCAN+rVV10": 0.01}}, {"quantity": "desorption energy of what leaves", "definition": "The energy of the products apart less that of the path's end. It includes the surface's relaxation afterwards, and no barrier to it was searched for.", "eV": {"r²SCAN+rVV10": 0.7, "CCSD(T) on a cluster": 0.52, "HSE06-D3(BJ)": 0.57, "rev-vdW-DF2": 0.61, "RPBE": 0.12, "ωB97M-V on a cluster": 0.58}, "agreement": "The slab's 3 methods with dispersion agree on the sign, and span 0.13 eV, or 19% of r²SCAN+rVV10's value. RPBE, without dispersion, has the same sign as r²SCAN+rVV10.", "zero_point_term_to_add_eV": {"r²SCAN+rVV10": -0.08}}], "rate_constants": {"about": "log₁₀ of rates in s⁻¹ over one saddle at one site, by harmonic transition-state theory. Each takes its method's energies, and r²SCAN+rVV10's quantum vibrations of the atoms that the zero-point terms cover, with those under 50 cm⁻¹ raised to that. The spread is that of the methods with dispersion. It isn't the whole error, since tunnelling, other paths, anharmonic motion and the other atoms' entropy are left out. None is given where a barrier is too low for the theory, or from a molecule that the method binds by under 3kT. They haven't been checked against measurements, and aren't rates of growth or etching.", "tables": [{"of": "From the gas over the saddle. It's for a free site and an ideal gas at 1 Torr, and holds while adsorbed molecules mostly desorb again. None is given where they would mostly fill the site. The products lie above this saddle, so the whole step can be far slower.", "rates": [{"celsius": 25, "log10_per_second": {"r²SCAN+rVV10": null, "CCSD(T) on a cluster": 2.7, "HSE06-D3(BJ)": 3.8, "rev-vdW-DF2": null, "RPBE": -5.5, "ωB97M-V on a cluster": 4.2}}, {"celsius": 250, "log10_per_second": {"r²SCAN+rVV10": 4.5, "CCSD(T) on a cluster": 2.1, "HSE06-D3(BJ)": 2.7, "rev-vdW-DF2": 4.7, "RPBE": -2.6, "ωB97M-V on a cluster": 2.9}, "spread_in_decades": 2.6}, {"celsius": 600, "log10_per_second": {"r²SCAN+rVV10": 3.3, "CCSD(T) on a cluster": 1.9, "HSE06-D3(BJ)": 2.3, "rev-vdW-DF2": 3.5, "RPBE": -0.9, "ωB97M-V on a cluster": 2.4}, "spread_in_decades": 1.6}]}, {"of": "From the adsorbed complex over the saddle. The molecule can desorb instead, so this doesn't rank gases by how readily they react. The products lie above this saddle, so the whole step can be far slower.", "rates": [{"celsius": 25, "log10_per_second": {"r²SCAN+rVV10": 5.5, "CCSD(T) on a cluster": 3.5, "HSE06-D3(BJ)": 5.0, "rev-vdW-DF2": 7.7, "RPBE": null, "ωB97M-V on a cluster": 4.6}, "spread_in_decades": 4.2}, {"celsius": 250, "log10_per_second": {"r²SCAN+rVV10": 8.3, "CCSD(T) on a cluster": 7.2, "HSE06-D3(BJ)": 8.0, "rev-vdW-DF2": 9.6, "RPBE": null, "ωB97M-V on a cluster": 7.8}, "spread_in_decades": 2.4}, {"celsius": 600, "log10_per_second": {"r²SCAN+rVV10": 9.8, "CCSD(T) on a cluster": 9.1, "HSE06-D3(BJ)": 9.6, "rev-vdW-DF2": 10.5, "RPBE": null, "ωB97M-V on a cluster": 9.5}, "spread_in_decades": 1.4}]}, {"of": "Backwards from the path's end over the saddle. The molecule can desorb instead, so this doesn't rank gases by how readily they react.", "rates": [{"celsius": 25, "log10_per_second": {"r²SCAN+rVV10": 6.1, "CCSD(T) on a cluster": 3.5, "HSE06-D3(BJ)": 4.9, "rev-vdW-DF2": 7.5, "RPBE": null, "ωB97M-V on a cluster": 5.5}, "spread_in_decades": 4.0}, {"celsius": 250, "log10_per_second": {"r²SCAN+rVV10": 8.8, "CCSD(T) on a cluster": 7.3, "HSE06-D3(BJ)": 8.1, "rev-vdW-DF2": 9.6, "RPBE": null, "ωB97M-V on a cluster": 8.4}, "spread_in_decades": 2.3}, {"celsius": 600, "log10_per_second": {"r²SCAN+rVV10": 10.2, "CCSD(T) on a cluster": 9.4, "HSE06-D3(BJ)": 9.8, "rev-vdW-DF2": 10.7, "RPBE": null, "ωB97M-V on a cluster": 10.0}, "spread_in_decades": 1.3}]}]}, "notes": ["A separate search over sites and conformers found no product of this equation alone that lies more than 0.05 eV below this path's."], "states": {"about": "All of these are r²SCAN+rVV10's, unless a key names another method. An atom's number is its place in the cell, and a bonded neighbour is any atom within about 1.3 times the sum of the covalent radii, which at a saddle can be a mere contact. Energies count from the surface before the step, with any arriving gas far away. An imaginary wavenumber is from DFT's curvature along a direction that the optimiser's model gave, so its size is roughly a lower limit. Stiff vibrations are the harmonic ones above 1300 cm⁻¹, of the atoms around the reacting bonds alone. A slab's gap and edges are those of the whole thin slab at its k-points, surface states and underside included, so they aren't the material's own. Those points omit Γ, so they can overstate even the slab's gap, and serve only to compare states. Where a molecule has no bound empty level, its LUMO is a state of its box. The dipole is the whole cell's, and is positive where its positive end is on top. Bader's charges are left out where their basins were doubtful, and on a slab with covalent bonds between like atoms, where their signs can mislead. Hirshfeld's are on another scale, and are usually several times smaller. ", "in_order": [{"state": "the surface before the step", "is": "a minimum", "lengths_Å": {"Ge49–F73": 1.74}, "bonded_neighbours_Å": {"Ge49": "F73 1.74, Ge42 2.44, Ge41 2.44, Ge52 2.52", "F73": "Ge49 1.74"}, "hirshfeld_charges_e": {"Ge49": 0.21, "F73": -0.22}, "gap_eV": {"r²SCAN+rVV10": 1.36, "HSE06-D3(BJ)": 1.75}, "band_edges_from_the_vacuum_eV": {"r²SCAN+rVV10": {"highest_filled": -7.3, "lowest_empty": -5.94}, "HSE06-D3(BJ)": {"highest_filled": -7.59, "lowest_empty": -5.84}}, "dipole_e_Å": -1.77}, {"state": "the arriving gas", "is": "a molecule of CH₄O", "lengths_Å": {"O82–H86": 0.96}, "stiff_vibrations_per_cm": [1369, 1464, 1487, 1501, 2985, 3039, 3116, 3801], "bonded_neighbours_Å": {"O82": "H86 0.96, C81 1.42", "H86": "O82 0.96"}, "hirshfeld_charges_e": {"O82": -0.24, "H86": 0.16}, "homo_lumo_gap_eV": {"r²SCAN+rVV10": 6.37, "HSE06-D3(BJ)": 7.04}}, {"state": "the adsorbed complex", "is": "a minimum off the path, the lowest that was found with the gas whole, which may lie at another site", "energy_eV": -0.8, "lengths_Å": {"O82–H86": 0.97, "O82–Ge53": 2.93, "O82–Ge52": 2.94}, "stiff_vibrations_per_cm": [1400, 1463, 1475, 1492, 3030, 3109, 3164, 3714], "bonded_neighbours_Å": {"Ge52": "F76 1.74, Ge44 2.45, Ge45 2.45, Ge49 2.51", "Ge53": "F77 1.74, Ge46 2.45, Ge45 2.45, Ge50 2.52", "O82": "H86 0.97, C81 1.45", "H86": "O82 0.97"}, "hirshfeld_charges_e": {"Ge52": 0.22, "Ge53": 0.22, "O82": -0.18, "H86": 0.14}, "gap_eV": {"r²SCAN+rVV10": 1.34, "HSE06-D3(BJ)": 1.72}, "dipole_e_Å": -1.29}, {"state": "the path's start", "is": "a minimum", "energy_eV": -0.48, "lengths_Å": {"Ge49–O82": 2.04, "F73–H86": 1.94, "O82–H86": 0.97, "Ge49–F73": 1.88}}, {"state": "the saddle", "is": "a saddle", "energy_eV": -0.37, "lengths_Å": {"Ge49–O82": 1.94, "F73–H86": 1.51, "O82–H86": 1.03, "Ge49–F73": 2.25}, "angles_deg": {"H86–O82–Ge49": 90, "F73–Ge49–O82": 67, "O82–H86–F73": 134, "Ge49–F73–H86": 69}, "stiff_vibrations_per_cm": [1308, 1461, 1485, 1491, 2787, 3046, 3150, 3161], "bonded_neighbours_Å": {"Ge49": "O82 1.94, F73 2.25, Ge41 2.41, Ge42 2.42, Ge52 2.59", "F73": "Ge49 2.25", "O82": "H86 1.03, C81 1.46, Ge49 1.94", "H86": "O82 1.03"}, "hirshfeld_charges_e": {"Ge49": 0.21, "F73": -0.29, "O82": -0.11, "H86": 0.14}, "gap_eV": {"r²SCAN+rVV10": 1.34, "HSE06-D3(BJ)": 1.73}, "dipole_e_Å": -1.07}, {"state": "the path's end", "is": "a minimum", "energy_eV": -0.72, "lengths_Å": {"Ge49–O82": 1.82, "F73–H86": 0.99, "O82–H86": 1.47, "Ge49–F73": 2.9}, "stiff_vibrations_per_cm": [1464, 1486, 1488, 2608, 3018, 3103, 3130], "bonded_neighbours_Å": {"Ge49": "O82 1.82, Ge41 2.43, Ge42 2.44, Ge52 2.51", "F73": "H86 0.99", "O82": "C81 1.45, Ge49 1.82", "H86": "F73 0.99"}, "hirshfeld_charges_e": {"Ge49": 0.19, "F73": -0.19, "O82": -0.17, "H86": 0.13}, "gap_eV": {"r²SCAN+rVV10": 1.37, "HSE06-D3(BJ)": 1.75}, "dipole_e_Å": -1.27}, {"state": "the surface after the step", "is": "a minimum", "lengths_Å": {"Ge49–O82": 1.77}, "stiff_vibrations_per_cm": [1460, 1482, 1485, 3000, 3076, 3118], "bonded_neighbours_Å": {"Ge49": "O82 1.77, Ge41 2.43, Ge42 2.46, Ge52 2.53", "O82": "C81 1.44, Ge49 1.77"}, "hirshfeld_charges_e": {"Ge49": 0.2, "O82": -0.22}, "gap_eV": {"r²SCAN+rVV10": 1.36, "HSE06-D3(BJ)": 1.75}, "band_edges_from_the_vacuum_eV": {"r²SCAN+rVV10": {"highest_filled": -6.78, "lowest_empty": -5.41}, "HSE06-D3(BJ)": {"highest_filled": -7.07, "lowest_empty": -5.32}}, "dipole_e_Å": -1.4}, {"state": "the leaving gas", "is": "a molecule of HF", "lengths_Å": {"F73–H86": 0.92}, "stiff_vibrations_per_cm": [4050], "bonded_neighbours_Å": {"F73": "H86 0.92", "H86": "F73 0.92"}, "hirshfeld_charges_e": {"F73": -0.22, "H86": 0.22}, "homo_lumo_gap_eV": {"r²SCAN+rVV10": 9.72, "HSE06-D3(BJ)": 10.73}}]}, "structures": {"about": "Positions in Å of the reacting groups and the atoms that hold them, with the vacuum along +z. The minima and saddles are r²SCAN+rVV10's. The slab is periodic in its plane, so two bonded atoms may be printed a cell apart.", "the path's start": "Ge41 4.28 4.16 13.98; Ge42 7.16 7.05 13.96; Ge49 5.92 5.41 15.28; Ge52 7.83 3.48 15.33; F73 4.60 6.67 15.72; C81 7.12 5.59 18.18; O82 5.94 5.47 17.32; H83 7.66 6.50 17.94; H84 6.76 5.61 19.21; H85 7.72 4.70 18.01; H86 5.32 6.21 17.47", "the saddle": "Ge41 4.26 4.15 13.95; Ge42 7.15 7.06 13.97; Ge49 6.00 5.30 15.15; Ge52 7.84 3.47 15.30; F73 4.42 6.88 15.42; C81 6.51 5.92 18.03; O82 5.52 5.57 17.01; H83 6.99 6.87 17.78; H84 5.97 5.99 18.98; H85 7.23 5.11 18.07; H86 4.89 6.33 16.75", "the path's end": "Ge41 4.31 4.19 14.00; Ge42 7.12 7.01 14.01; Ge49 6.20 5.10 15.23; Ge52 7.98 3.33 15.26; F73 4.15 7.11 15.69; C81 6.48 5.82 17.96; O82 5.55 5.54 16.88; H83 7.05 6.73 17.76; H84 5.87 5.96 18.85; H85 7.15 4.97 18.10; H86 4.63 6.58 16.38"}, "run_times": ["search for the step's paths with the learned potential PET-MAD and D3(BJ) (86 atoms): 2,687 s on 16 vCPUs (AMD EPYC).", "starts for a second search with the learned potential PET-MAD and D3(BJ) (86 atoms): 339 s on 8 vCPUs (AMD EPYC).", "searches for saddles and their ends with a learned potential, and not DFT (86 atoms): 107 s on one shared H100.", "single points on a second search's paths with the learned potential PET-MAD and D3(BJ) (86 atoms): 47 s on 4 vCPUs (Intel Xeon).", "search for the lowest product with the learned potential PET-MAD and D3(BJ) (86 atoms): 230 s on 16 vCPUs (AMD EPYC).", "first guesses at the step's saddles with the learned potential PET-MAD and D3(BJ) (86 atoms): 173 s on 16 vCPUs (Intel Xeon).", "relaxations with a learned potential, and not DFT (84 atoms): 25 s on one shared H100.", "checks of the proposed structures with the learned potential PET-MAD and D3(BJ) (86 atoms): 30 s on 8 vCPUs (Intel Xeon).", "single points of a molecule or a capped cluster in HSE06-D3(BJ), ωB97M-V, r²SCAN+rVV10, in a triple-zeta basis, in PySCF, 7 runs (2 to 20 atoms): 7 to 199 s each on 8 vCPUs (AMD EPYC, Intel Xeon).", "CCSD(T) of a molecule or a capped cluster in a triple-zeta basis, with MP2 in a quadruple-zeta one, in PySCF, 5 runs (14 to 20 atoms): 483 to 2,771 s each on 16 vCPUs (AMD EPYC, Intel Xeon).", "CCSD(T) of a molecule or a capped cluster in a triple-zeta basis, with MP2 in a quadruple-zeta one, in PySCF, 2 runs (2 to 6 atoms): 5 to 15 s each on 8 vCPUs (AMD EPYC, Intel Xeon)."]}